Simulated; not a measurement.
{"title": "Se in place of P, by its depth in H-covered InP(001)-2×2", "sort": "surface segregation", "process": "epitaxy on InP from the vapour, or its doping, pretreatment or contamination", "equation": "Se (deep) + P (shallow) → Se (shallow) + P (deep)", "surface": "H-covered InP(001)-2×2: rows of P dimers. One atom of each dimer bears H.", "series": [{"series": "surface segregation, as the dopant changes (its sublattice: anion sites; crystal: InP; face: (001)-2×2; cover: H)", "what_changes": "the dopant", "here": "Se"}, {"series": "surface segregation, as the crystal changes (dopant: Se; its sublattice: anion sites; face: (001)-2×2; cover: H)", "what_changes": "the crystal", "here": "InP"}], "method": {"slab": "The slab has 15 atomic layers, and was built at the bulk's r²SCAN+rVV10 lattice constants. Its lowest two layers are held, as is the underside's ending of H on three dangling bonds in four. The top's reconstruction and cover were chosen, and weren't tested against others. The dopant was relaxed from the lattice's sites, and from those with four neighbours in the lattice also with one bond stretched. No other form, such as an interstitial, was searched for. For this record DFT relaxed all but the 28 held atoms of the slab's 136 (In₅₆P₆₃H₁₆Se), in a periodic cell of 11.77 by 11.77 Å at 90° (1.39 nm²) that is 35 Å high.", "dft": "Plane-wave PAW DFT in our DFT code, with a cutoff of 510 eV (around which the plane waves fade out), a 2×2 mesh of k-points shifted from Γ by 0.5 and 0.5 of a step, Gaussian smearing of 0.02 eV and a dipole correction. Structures were converged on r²SCAN+rVV10's own forces, to 0.03 eV/Å unless a doubt says otherwise, by our optimiser, in which a learned potential only chooses the next point. Each energy is then a single point with a search for lower electronic states, magnetic ones included. The values in HSE06-D3(BJ), rev-vdW-DF2 and RPBE are such single points on r²SCAN+rVV10's structures, and not those methods' own minima or saddles. RPBE has no dispersion term, so can put a state that dispersion binds, as it does a large adsorbed molecule, far too high. The values on a finer k-mesh are single points on the same structures.", "search": "Each slab was relaxed by DFT from the built lattice, with no search for rebuilt forms, so a lower form may exist."}, "known_errors": ["This sort of step missed our check against measurements. Against 6 measured segregation enthalpies on Si(001) and Ge(001), r²SCAN+rVV10 was off by 0.29 eV on average (53% of their mean size), and too low in 4. On the same structures the error was 0.30 eV (53%) in HSE06-D3(BJ), 0.26 eV (47%) in rev-vdW-DF2, 0.28 eV (51%) in RPBE. Of 9 differences over 0.3 eV between those cases, r²SCAN+rVV10 had the right sign in 8, and was off by 0.39 eV (72%) on average. The references are all one laboratory's, from growth that may not have reached equilibrium, and no compound was checked.", "On our structures, mostly of non-metals, VASP's single points repeated 133 of r²SCAN+rVV10's barriers to 0.008 eV on average (1% of their mean size), and 159 reaction energies to 0.012 eV (1%). A finer k-mesh moved such values by under 0.01 eV on average (under 1%), and by 0.17 eV at most.", "Segregation energies can depend more on the k-mesh than that average, where the dopant gives a carrier. A dopant can also give its carrier to the surface's own states, and its energy then needn't have levelled off by the deep reference's layer.", "Energies are electronic ones, extrapolated to no smearing, with no zero-point, thermal or entropy terms and no spin–orbit coupling. They hold for this slab and coverage, and the slab's size wasn't varied for this case."], "doubts": ["Some of these results are doubtful; see the notes after them."], "values": [{"quantity": "segregation energy to the top atomic layer (a covered site)", "definition": "The neutral slab's energy with the Se atom there, less that with it in the ninth atomic layer, so it's negative where the shallower site is favoured. There is one Se atom to 139 Å² of the face, so neither state is the dilute bulk's. Where a layer has several such sites, the lowest counts. In a covered site the Se atom starts bonded to that site's H.", "eV": {"r²SCAN+rVV10": -0.02, "HSE06-D3(BJ)": -0.16, "rev-vdW-DF2": 0.34, "RPBE": 0.23, "r²SCAN+rVV10 on a finer k-mesh": 0.07}, "agreement": "The slab's 3 methods with dispersion disagree on the sign, and span 0.50 eV."}, {"quantity": "segregation energy to the top atomic layer (a threefold site next to one anion)", "definition": "As for the value before, at this site.", "eV": {"r²SCAN+rVV10": -0.6, "HSE06-D3(BJ)": -0.7, "rev-vdW-DF2": -0.25, "RPBE": -0.27, "r²SCAN+rVV10 on a finer k-mesh": -0.51}, "agreement": "The slab's 3 methods with dispersion agree on the sign, and span 0.45 eV, or 75% of r²SCAN+rVV10's value. RPBE, without dispersion, has the same sign as r²SCAN+rVV10."}, {"quantity": "segregation energy to the third atomic layer", "definition": "As for the value before, at this site.", "eV": {"r²SCAN+rVV10": -0.26, "HSE06-D3(BJ)": -0.28, "rev-vdW-DF2": -0.24, "RPBE": -0.21, "r²SCAN+rVV10 on a finer k-mesh": -0.2}, "agreement": "The slab's 3 methods with dispersion agree on the sign, and span 0.04 eV, or 15% of r²SCAN+rVV10's value. RPBE, without dispersion, has the same sign as r²SCAN+rVV10."}, {"quantity": "segregation energy to the fifth atomic layer", "definition": "As for the value before, at this site.", "eV": {"r²SCAN+rVV10": -0.16, "HSE06-D3(BJ)": -0.17, "rev-vdW-DF2": -0.14, "RPBE": -0.14, "r²SCAN+rVV10 on a finer k-mesh": -0.11}, "agreement": "The slab's 3 methods with dispersion agree on the sign, and span 0.03 eV, or 19% of r²SCAN+rVV10's value. RPBE, without dispersion, has the same sign as r²SCAN+rVV10."}, {"quantity": "segregation energy to the seventh atomic layer", "definition": "As for the value before, at this site.", "eV": {"r²SCAN+rVV10": -0.1, "HSE06-D3(BJ)": -0.11, "rev-vdW-DF2": -0.08, "RPBE": -0.08, "r²SCAN+rVV10 on a finer k-mesh": -0.07}, "agreement": "The slab's 3 methods with dispersion agree on the sign, and span 0.03 eV. RPBE, without dispersion, has the same sign as r²SCAN+rVV10."}], "notes": ["In HSE06-D3(BJ) the total moment of 4 of the states doesn't fit the number of electrons, since levels are partly filled over the k-points. A state with a gap may lie lower in that method."], "states": {"about": "All of these are r²SCAN+rVV10's, unless a key names another method. An atom's number is its place in the cell, and a bonded neighbour is any atom within about 1.3 times the sum of the covalent radii, which at a saddle can be a mere contact. Bader's charges are left out where their basins were doubtful, and on a slab with covalent bonds between like atoms, where their signs can mislead. Löwdin's are on another scale, and are too positive by the electrons that their orbitals miss, as their mean shows. Atoms' moments are Hirshfeld's. A slab's gap and edges are those of the whole thin slab at its k-points, surface states and underside included, so they aren't the material's own. Those points omit Γ, so they can overstate even the slab's gap, and serve only to compare states. The dipole is the whole cell's, and is positive where its positive end is on top.", "each": [{"state": "Se in the top atomic layer (a covered site)", "formula": "In₅₆P₆₃H₁₆Se", "forms_relaxed_by_dft": 1, "bonded_neighbours_Å": {"Se4": "H135 1.47, In14 2.74, In12 2.74"}, "loewdin_charges_e": {"Se4": -0.09, "mean of all atoms": 0.03}, "moments_muB": {"cell": 1.0, "P5": 0.81}, "gap_eV": {"r²SCAN+rVV10": 1.01, "HSE06-D3(BJ)": 1.54}, "band_edges_from_the_vacuum_eV": {"r²SCAN+rVV10": {"highest_filled": -5.32, "lowest_empty": -4.31}, "HSE06-D3(BJ)": {"highest_filled": -5.59, "lowest_empty": -4.05}}, "dipole_e_Å": -0.31, "positions_Å": "Se4 7.22 4.65 27.56; In12 5.72 2.97 26.00; In14 8.89 6.15 26.00; H135 8.24 3.63 27.83"}, {"state": "Se in the top atomic layer (a threefold site next to one anion)", "formula": "In₅₆P₆₃H₁₆Se", "forms_relaxed_by_dft": 1, "bonded_neighbours_Å": {"Se5": "In16 2.61, In13 2.61"}, "loewdin_charges_e": {"Se5": -0.24, "mean of all atoms": 0.03}, "moments_muB": {"cell": 1.0, "P4": 0.46, "Se5": 0.34}, "gap_eV": {"r²SCAN+rVV10": 0.97, "HSE06-D3(BJ)": 1.44}, "band_edges_from_the_vacuum_eV": {"r²SCAN+rVV10": {"highest_filled": -5.06, "lowest_empty": -4.09}, "HSE06-D3(BJ)": {"highest_filled": -5.33, "lowest_empty": -3.9}}, "dipole_e_Å": -0.23, "positions_Å": "Se5 4.77 7.10 27.65; In13 3.16 5.85 26.02; In16 6.01 8.71 26.02"}, {"state": "Se in the third atomic layer", "formula": "In₅₆P₆₃H₁₆Se", "forms_relaxed_by_dft": 4, "bonded_neighbours_Å": {"Se19": "In27 2.67, In30 2.67, In13 2.71, In12 2.71"}, "loewdin_charges_e": {"Se19": -0.2, "mean of all atoms": 0.03}, "gap_eV": {"r²SCAN+rVV10": 0.0, "HSE06-D3(BJ)": 0.0}, "dipole_e_Å": -0.13, "positions_Å": "In12 5.76 2.99 26.22; In13 3.17 5.94 26.22; Se19 4.46 4.46 24.35; In27 2.90 2.90 22.85; In30 6.03 6.02 22.85"}, {"state": "Se in the fifth atomic layer", "formula": "In₅₆P₆₃H₁₆Se", "forms_relaxed_by_dft": 4, "bonded_neighbours_Å": {"Se37": "In30 2.70, In45 2.71, In48 2.71, In31 2.79"}, "loewdin_charges_e": {"Se37": -0.17, "mean of all atoms": 0.03}, "gap_eV": {"r²SCAN+rVV10": 0.0, "HSE06-D3(BJ)": 0.0}, "dipole_e_Å": -0.28, "positions_Å": "In30 6.02 5.84 23.06; In31 2.86 9.00 23.47; Se37 4.37 7.49 21.69; In45 2.87 5.88 20.11; In48 5.99 8.99 20.11"}, {"state": "Se in the seventh atomic layer", "formula": "In₅₆P₆₃H₁₆Se", "forms_relaxed_by_dft": 4, "bonded_neighbours_Å": {"Se51": "In59 2.71, In62 2.71, In44 2.74, In45 2.74"}, "loewdin_charges_e": {"Se51": -0.17, "mean of all atoms": 0.03}, "gap_eV": {"r²SCAN+rVV10": 0.0, "HSE06-D3(BJ)": 0.0}, "dipole_e_Å": -0.4, "positions_Å": "In44 6.07 2.84 20.32; In45 2.86 6.08 20.32; Se51 4.46 4.46 18.80; In59 2.90 2.90 17.22; In62 6.02 6.02 17.22"}, {"state": "Se in the ninth atomic layer", "formula": "In₅₆P₆₃H₁₆Se", "forms_relaxed_by_dft": 4, "bonded_neighbours_Å": {"Se68": "In78 2.71, In76 2.71, In60 2.71, In62 2.74"}, "loewdin_charges_e": {"Se68": -0.17, "mean of all atoms": 0.03}, "gap_eV": {"r²SCAN+rVV10": 0.0, "HSE06-D3(BJ)": 0.0}, "dipole_e_Å": -0.5, "positions_Å": "In60 8.97 2.91 17.33; In62 5.84 6.03 17.42; Se68 7.39 4.48 15.78; In76 5.85 2.89 14.22; In78 8.95 6.04 14.22"}]}, "notes_on_the_results": {"doubts": ["As DFT relaxed the state “Se in the top atomic layer (a covered site)”, Se4–P5 parted.", "The slab is bonded otherwise in the state “Se in the top atomic layer (a covered site)” than in “Se in the ninth atomic layer” (Se4–P5 parted), so the energy between them includes that rebuilding.", "In the state “Se in the top atomic layer (a threefold site next to one anion)”, P4–Se5 has opened to 3.06 Å, so the dopant doesn't have all of that site's bonds."]}, "run_times": ["r²SCAN+rVV10 relaxation in our DFT code, with the learned potential PET-MAD choosing the steps, 18 runs (136 atoms): 307 to 926 s each on 32 vCPUs (AMD EPYC, Intel Xeon).", "r²SCAN+rVV10 single point in our DFT code, with a search for lower electronic states, 18 runs (136 atoms): 182 to 623 s each on 32 vCPUs (AMD EPYC, Intel Xeon).", "rev-vdW-DF2 single point in our DFT code, with a search for lower electronic states, 6 runs (136 atoms): 139 to 431 s each on 32 vCPUs (AMD EPYC, Intel Xeon).", "RPBE single point in our DFT code, with a search for lower electronic states, 6 runs (136 atoms): 115 to 628 s each on 32 vCPUs (AMD EPYC, Intel Xeon).", "HSE06-D3(BJ) single point in our DFT code, with a search for lower electronic states (136 atoms): 572 s on 60 vCPUs (AMD EPYC).", "r²SCAN+rVV10 single point in our DFT code, with a search for lower electronic states, 6 runs (136 atoms): 334 to 716 s each on 60 vCPUs (AMD EPYC).", "HSE06-D3(BJ) single point in our DFT code, with a search for lower electronic states, 5 runs (136 atoms): 37 to 39 s each on one H100."]}